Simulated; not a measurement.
{"formula": "Ti2CoSi2", "space_group": "P4/mbm", "property": "magnetic ground state among collinear orders", "method": {"name": "r²SCAN", "program": "dft", "known_error": "On metals of V to Ni other than oxides and halides in our tests, it told rightly whether a magnet has a net moment or is an antiferromagnet in 82 of 96, made strong magnets' net moments 14% too large on average, and gave moments to 13 of 22 that have no magnetic order. Its competing phases and elements may have used any of our builds. Put on one zero, their energies agreed within 0.13 meV per atom in nine of ten, but about one magnetic run in fifty ended in another state."}, "notes": ["The moments are spins alone, and a site's is that within a sphere whose radius is about 0.4 of its atom's shortest bond.", "r²SCAN puts the magnetic metals Cr, Fe and Co too low in energy beside many of their compounds, so one that has been made can seem unstable, most of all where that element is among its competing phases.", "Plain r²SCAN's moments in the antiferromagnetic metals that we tested were about right where the measured ones are large, but 1 to 2 μB too high where those are about 2 μB or less. Plain r²SCAN also gives moments, small or large, to many metals that have no magnetic order."], "caution": "Some of these results are doubtful; see the notes after them.", "structure": {"cell": {"a": 5.897, "c": 3.909}, "sites": [["Ti", "4g", 0.1646, 0.6646, 0], ["Co", "2b", 0, 0, 0.5], ["Si", "4h", 0.3573, 0.8573, 0.5]], "relaxed_in": "r²SCAN", "starting_structure": "a calculated one from the Alexandria database"}, "values": {"magnetic_order": "antiferromagnetic", "kind_of_order_is_decided_in_this_method": false, "net_moment_μB_per_formula_unit": 0.0, "site_moments_μB": {"Co": [0.31, -0.31]}, "list_of_orders": [{"order": "the ground state's order (spins opposed in all of the Co–Co pairs at 3.91 Å)", "energy_meV_per_magnetic_atom": -2.4}, {"order": "no moments", "energy_meV_per_magnetic_atom": 0}]}, "ground_state": {"method": "r²SCAN", "program": "dft", "energy_above_hull_meV_per_atom": 52}, "notes_on_the_results": {"notes": ["By their coarse meshes of k-points, the list's energies can be several meV off.", "Another structure of this formula, one built by analogy with a form of Zr₂CoSi₂, in space group C2/m, lies 29 meV per atom below the crystal.", "The magnetic order is undecided, since the lowest states are too close to rank with confidence. The values are for one of them. Spins are opposed in all of the Co–Co pairs at 3.91 Å and in none at 4.17 Å. The spins form alternating (001) layers, 3.9 Å apart. Only some starts reach its moments, and DFT often gives such a metal moments that the real one lacks, so this one's may not be real.", "This is the lowest state found from ten collinear starts. The list's distances and energies, per Co, are from rougher runs with fewer k-points, on the structure relaxed from parallel spins. With the full k-points, and relaxed only where that promised a gain, this state lies 3.1 meV per Co below the state without moments. Relaxing this order promised next to no gain, so its structure is the one to which the parallel start relaxed."]}}